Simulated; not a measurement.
{"formula": "ScHfGe2", "space_group": "Amm2", "property": "plasma frequency and Fermi velocity", "method": {"name": "r²SCAN", "program": "The DFT code and BoltzTraP2 26.3.1", "known_error": "In our tests on 28 metals, its plasma frequencies missed the measured ones by 13% in the median and were mostly too high, most of all in the magnets Fe and FeSn, at 1.7 and 2.6 times the measured."}, "notes": ["BoltzTraP2 interpolated the bands from 1156 irreducible k-points. The sums over the Fermi surface are at 300 K, without spin–orbit coupling. The plasma frequency is Drude's, unscreened. All electrons are taken to have one mean free path λ, which isn't calculated. Correlations that make electrons heavier are left out."], "structure": {"cell": {"a": 3.825, "b": 3.858, "c": 10.044}, "sites": [["Sc", "2a", 0, 0, 0], ["Hf", "2b", 0.5, 0, 0.2731], ["Ge", "2a", 0, 0, 0.7308], ["Ge", "2b", 0.5, 0, 0.5452]], "relaxed_in": "r²SCAN", "starting_structure": "a calculated one from the Alexandria database"}, "values": {"plasma_frequency_eV": 3.44, "rms_fermi_velocity_1e5_m_per_s": 5.0, "resistivity_times_mean_free_path_1e-16_ohm_m2": 21.3, "lowest_plasma_frequency_eV": 2.54, "highest_plasma_frequency_eV": 4.48, "resistivity_times_mean_free_path_along_best_axis_1e-16_ohm_m2": 12.5, "resistivity_times_mean_free_path_along_worst_axis_1e-16_ohm_m2": 37.1}, "ground_state": {"method": "r²SCAN", "program": "dft", "energy_above_hull_meV_per_atom": 6, "magnetic_order": "none"}, "notes_on_the_results": {"notes": ["The plasma frequency is 4.48 eV along a, 3.00 along c and 2.54 along b, with a root mean square of 3.44. On their own k-mesh, these sums have 0.33 states per eV and atom at the Fermi level.", "The resistivity times λ is 12.5 × 10⁻¹⁶ Ω m² along a, 29.4 along c and 37.1 along b, with a harmonic mean of 21.3."]}, "run_times": {"this_property": ["r²SCAN single point with band energies, 4 runs (4 atoms, 560 k-points): from 18 s (bands at 170 k-points) to 31 s (bands at 320 k-points) on 4 vCPUs (AMD EPYC), summing to 93 s.", "r²SCAN single point with band energies (4 atoms, 560 k-points, bands at 1,156 k-points): 13 s on 16 vCPUs (AMD EPYC).", "BoltzTraP2, band interpolation and Boltzmann transport, 3 runs (4 atoms, 3 bands): from 5 s (170 irreducible k-points) to 13 s (1,156 irreducible k-points) on 4 vCPUs (AMD EPYC), summing to 24 s.", "Together these used 11 vCPU-minutes."]}}